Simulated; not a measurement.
{"formula": "NiRhCu", "space_group": "P2_1/m", "property": "magnetic ground state among collinear orders", "method": {"name": "r²SCAN", "program": "dft", "known_error": "On metals of V to Ni other than oxides and halides in our tests, it told rightly whether a magnet has a net moment or is an antiferromagnet in 82 of 96, made strong magnets' net moments 14% too large on average, and gave moments to 13 of 22 that have no magnetic order. Its competing phases and elements may have used any of our builds. Put on one zero, their energies agreed within 0.13 meV per atom in nine of ten, but about one magnetic run in fifty ended in another state."}, "notes": ["The moments are spins alone, and a site's is that within a sphere whose radius is about 0.4 of its atom's shortest bond.", "Moments that are too large can reverse the polarisation's sign, as they do in iron.", "In our tests r²SCAN made most magnetic metals' net moments too large, a few by over half. A weak moment can be several times too large, and even a large one may not be real."], "caution": "Some of these results are doubtful; see the notes after them.", "values": {"magnetic_order": "ferromagnetic", "kind_of_order_is_decided_in_this_method": true, "net_moment_μB_per_formula_unit": 1.34, "magnetisation_T": 0.43, "site_moments_μB": {"Ni": 0.85, "Rh": 0.54, "Cu": 0.04}, "spin_polarisation_at_fermi_level_percent": -47, "list_of_orders": [{"order": "parallel spins", "energy_meV_per_magnetic_atom": 0}, {"order": "spins opposed in none of the Ni–Ni pairs at 2.55 Å, none at 4.42 Å, all of the Ni–Rh pairs at 4.42 Å and half of the Ni–Ni pairs at 4.49 Å", "energy_meV_per_magnetic_atom": 6.1}, {"order": "spins opposed in all of the Ni–Ni pairs at 2.55 Å, all at 4.42 Å and half at 4.49 Å (no moment on Rh)", "energy_meV_per_magnetic_atom": 28}]}, "structure": {"cell": {"a": 4.419, "b": 2.612, "c": 6.295, "beta": 90.73}, "sites": [["Ni", "2e", 0.0843, 0.25, 0.1648], ["Rh", "2e", 0.4083, 0.25, 0.8322], ["Cu", "2e", 0.7575, 0.25, 0.5065]], "relaxed_in": "r²SCAN", "starting_structure": "a calculated one from the Alexandria database"}, "ground_state": {"method": "r²SCAN", "program": "dft", "energy_above_hull_meV_per_atom": 45}, "notes_on_the_results": {"notes": ["By their coarse meshes of k-points, the list's energies can be several meV off.", "The polarisation is averaged over about 0.1 eV, and is negative since it favours the minority spin.", "This is the lowest state found from 25 collinear starts. The list's distances and energies, per Ni or Rh atom, are from rougher runs with fewer k-points, on the structure relaxed from parallel spins. With the two compared states relaxed and with the full k-points, the best other state lies 6.2 meV per Ni or Rh atom higher. The list leaves out further states, from +28 up."]}}